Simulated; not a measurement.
{"formula": "BaNiSi", "space_group": "Pnma", "property": "electric field gradients and quadrupole couplings", "method": {"name": "r²SCAN", "program": "our DFT code", "known_error": "In our tests on 74 crystals, 83 quadrupole couplings of various elements lay typically 10% from the measured ones, and within 25% four times in five, though small ones can be far off."}, "notes": ["The gradients are for atoms at rest. Vzz is the tensor's principal value of largest size. A coupling is the size of eQVzz/h, for the isotope's tabulated quadrupole moment Q (Stone, IAEA, INDC(NDS)-0833, 2021).", "The gradient at Ni is less sure than the known error says. In our repeats of gradients over 0.3 × 10²¹ V/m² that passed our other checks, our DFT code's and VASP's sizes differed by over a quarter at 17 of 48 sites of Ni and 12 of 44 of Ir, against 4% of all others."], "caution": "Some of these results are doubtful; see the notes after them.", "structure": {"cell": {"a": 6.02, "b": 4.107, "c": 11.966}, "sites": [["Ba", "4c", 0.1149, 0.25, 0.1503], ["Ni", "4c", 0.095, 0.25, 0.4579], ["Si", "4c", 0.3786, 0.25, 0.887]], "relaxed_in": "r²SCAN", "starting_structure": "a guess, made by putting other elements into another crystal's structure, and relaxing or resizing it with learned potentials"}, "values": {"sites": {"Ba": {"Vzz_1e21_V_per_m2": -8.6, "asymmetry": 0.89, "Vzz_axis": "at 16° to its shortest bond (to Ni)", "isotope": "137Ba", "quadrupole_coupling_size_MHz": 49.1, "highest_NQR_line_MHz": 27.6}, "Ni": {"Vzz_1e21_V_per_m2": -3.16, "asymmetry": 0.5, "isotope": "61Ni", "quadrupole_coupling_size_MHz": 12.4, "highest_NQR_line_MHz": 6.44}, "Si": {"Vzz_1e21_V_per_m2": -4.4, "asymmetry": 0.93}}}, "ground_state": {"method": "r²SCAN", "program": "our DFT code", "energy_above_hull_meV_per_atom": 13, "magnetic_order": "none"}, "notes_on_the_results": {"notes": ["At Ni and Si, a coarser mesh of k-points may change the gradient by up to a quarter, or by 0.04 × 10²¹ V/m² where it is small.", "Where the asymmetry is near 1, Vzz's sign and axis say little.", "The remaining notes are on the crystal's structure and ground state.", "The crystal lies 13 meV per atom above another structure of this formula, one from our own calculations in space group C2/m."]}, "run_times": {"this_property": ["Our DFT code, r²SCAN single point with electric field gradients (12 atoms, 640 k-points): 20 s on 16 vCPUs (AMD EPYC).", "Our DFT code, r²SCAN single point with electric field gradients (12 atoms, 288 k-points): 32 s on 4 vCPUs (AMD EPYC).", "Together these used 7.5 vCPU-minutes."]}}